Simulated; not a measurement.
{"subject": "Diffusion of one Ti adatom on Ti(0001) under 1.5% of biaxial compression", "series": ["Adatoms on Ti(0001) under 1.5% of biaxial compression, in which the adatom changes", "Ti adatoms on Ti(0001), under strain, in which the biaxial strain changes"], "substrate": "The cell has Ti₆₄ and one adatom, in 11.43 × 11.43 Å at 60°, and is 22.2 Å high. It was cut from the hcp crystal (a = 2.901 Å in PBEsol, and r²SCAN+rVV10's c/a of 1.580), with close-packed rows along x, and its lowest 32 atoms are held. In PBEsol the slab's moments of over 0.3 μB are all parallel. The clean slab was relaxed in each semilocal method, also from one random shake, which found nothing lower by over 0.02 eV. No other reconstruction was tried, whatever the real face does.", "method": {"PBEsol": "Plane-wave PAW in the DFT code, with a cutoff of 420 eV (the middle of a smooth one), 3 × 3 k-points centred on Γ, Gaussian smearing of 0.15 eV extrapolated to zero, and a dipole correction. Spin is collinear, with a free moment. Each site and saddle is converged to 0.03 eV/Å on DFT's own forces, and each saddle's DFT curvature along its path is negative or nearly zero, unless a doubt says otherwise. Forces had an SCF tolerance of 1e-6 eV an atom, which is looser than the default. Each energy had the default, and the program's search for lower electronic states. In a magnetic slab that search keeps the order of the slab's moments.", "r²SCAN+rVV10": "Converged in the same way at its own lattice constant (+0.9%), with a cutoff of 450 eV. Its points began at PBEsol's, and it had no search of its own for other sites or paths.", "RPBE": "Converged in the same way at its own lattice constant (+2.3%), with a cutoff of 420 eV. Its points began at PBEsol's, and it had no search of its own for other sites or paths.", "search": "The learned potential PET-MAD-S v1.6.0, corrected to this case's 14 PBEsol points, proposed the structures. From 6 unlike places it found 1 site and traced 1 path between sites, and 1 exchange with one surface atom, of which DFT followed the lowest if it came within about 0.6 eV of the hops. Every energy here is DFT's, but which sites a saddle joins, and the stability of each point in other directions, rest on that corrected potential.", "left_out": "The energies have no zero-point or thermal part, and no spin–orbit coupling. The cell is neutral, and the surface has no defects but those named."}, "known_errors": ["No measurement on a strained, capped, alloyed or partly covered metal was compared. Against 87 measured barriers on flat faces, mostly of metals, r²SCAN+rVV10's median error is 26% (0.08 eV), more often too high than too low, which misses our mark of 20%. Between cases that share an adatom or a substrate and differ by over 0.1 eV, it has the right order in 169 of 186 pairs, with a mean error of 47% of the mean difference. The measurements have errors too, and those of different laboratories sometimes differ severalfold. On the 67 that all three have, the median errors are 25% in r²SCAN+rVV10, 26% in PBEsol and 19% in RPBE.", "Against 26 measured adsorption energies of metal atoms, nearly all on metals, r²SCAN+rVV10's median error is 26% (0.53 eV; always guessing the measured median gives 15%), and it binds too strongly in 21. That misses our mark of 10%.", "A harder search from other starts, begun on another potential, was made for 24 random cases of this sort. It changed none of 31 barriers by over 0.03 eV, and 2 more had a value in only one of the searches. Rearranged structures are only met by chance, and it met one over 0.1 eV below the usual search's lowest in 1 of those cases. In one its lowest site was 1.6 eV (20%) higher.", "In 15 random cases on flat metals, two more layers with a finer k-mesh and more vacuum changed barriers by a mean of 0.01 eV (2% of their mean size) and at most 0.03 eV, and adsorption energies by a mean of 0.04 eV (1% or less of their mean size) and at most 0.14 eV. In 1 case the larger cell gave no barrier. In one more the two cells' lowest sites were unlike structures, 2.8 eV apart.", "In 11 random cases on flat metals, a wider cell changed barriers by a mean of 0.01 eV (3% of their mean size) and at most 0.07 eV, and adsorption energies by a mean of 0.04 eV (1% of their mean size) and at most 0.11 eV. In one more the two cells' lowest sites were unlike structures, 1.1 eV apart."], "meanings": "An adsorption energy is from the clean slab and the free atom, and is negative where the atom binds. A barrier for hopping is the highest saddle on the lowest route that was found from the adatom's lowest site to a copy of it, less that site's energy. A structure counts as rearranged, and not as a site, if an atom of the slab has left its place, or if the adatom lies over 2 Å below where it would touch the slab from above (by covalent radii).", "doubts": ["Some of these results are doubtful; see the notes after them."], "energies_eV": {"barrier for hopping, in the easiest direction": {"PBEsol": 0.096, "r²SCAN+rVV10": 0.251, "RPBE": 0.1}, "adsorption energy": {"PBEsol": -5.19, "r²SCAN+rVV10": -4.314, "RPBE": -4.199}}, "agreement_between_methods": ["The barrier for hopping spans 0.155 eV among these 3 methods, or 104% of their mean size.", "The adsorption energy spans 0.991 eV among these 3 methods, or 22% of their mean size.", "They agree on the sign of each energy that more than one of them gives."], "rates_per_second": {"about": "At 25, 100, 250 and 400 °C, for crossing one copy of that saddle from the site that its barrier counts from, by transition-state theory with no tunnelling or recrossing. Every method takes PBEsol's prefactors, which treat the adatom alone, on a held slab, as a quantum harmonic oscillator. The prefactors haven't been checked against measurements, and an error of 0.1 eV in a barrier changes a rate 49-fold at 25 °C and 5.6-fold at 400 °C.", "hopping, in the easiest direction": {"prefactor": "7.6e11, 7.6e11, 7.6e11, 7.6e11 (from vibrations of 1.2, 1.2 and 6.3 THz at the site, and 2.0 and 6.4 THz across the saddle)", "note": "The barrier is under 3 kT from 100 °C in PBEsol, and from 250 °C in RPBE. The motion is then no longer by separate hops, and the rate is only a scale.", "PBEsol": "1.8e10, 3.8e10, 9.1e10, 1.5e11", "r²SCAN+rVV10": "4.3e7, 3.1e8, 2.9e9, 1.0e10", "RPBE": "1.6e10, 3.4e10, 8.3e10, 1.4e11", "fastest_over_slowest": "4.2e2, 1.2e2, 31, 14"}}, "routes_in_PBEsol": {"barrier for hopping, in the easiest direction": "Routes of this height span the whole plane. On the corrected potential one of them has 1 move, of 2.9 Å, and advances by (-2.9, 0.0) Å."}, "sites_and_saddles_in_PBEsol": {"lowest site": {"place": "the site atop an atom", "nearest_neighbours_A": "1 Ti at 2.20", "height_over_the_clean_slab's_outermost_atom_A": 1.8, "most_displaced_atom_of_the_slab": "Ti, by 0.40 Å", "adatom's_Hirshfeld_moment_muB_along_the_top_layer's": 1.12, "change_in_the_work_function_eV": -0.43, "atoms_around_the_adatom_A": "Ti 0.00 0.00 0.00; Ti 0.02 -0.03 -2.20; Ti -1.38 2.34 -1.71; Ti -2.74 0.00 -1.71; Ti 1.42 2.35 -1.71; Ti -1.34 -2.44 -1.70; Ti 2.78 0.00 -1.71; Ti 1.38 -2.44 -1.71"}, "saddle of the hop": {"energy_over_the_lowest_site_eV": 0.096, "place": "0.4 Å from an fcc hollow (above no atom of the second layer)", "nearest_neighbours_A": "2 Ti at 2.53, 1 Ti at 2.77", "height_over_the_clean_slab's_outermost_atom_A": 1.85, "most_displaced_atom_of_the_slab": "Ti, by 0.22 Å", "adatom's_Hirshfeld_moment_muB_along_the_top_layer's": 1.04, "change_in_the_work_function_eV": -0.46, "adatom's_rough_share_of_the_motion_along_the_path": 0.86, "atoms_around_the_adatom_A": "Ti 0.00 0.00 0.00; Ti 0.35 -1.44 -2.05; Ti -1.08 1.03 -2.05; Ti 1.72 1.00 -1.92; Ti -2.36 -1.36 -1.72; Ti 3.09 -1.38 -1.68; Ti 0.35 3.37 -1.68"}}, "clean_surface": {"work_function_eV": {"PBEsol": 4.54, "r²SCAN+rVV10": 4.06, "RPBE": 4.06}, "top_layer's_d_band_centre_from_the_Fermi_level_eV": {"PBEsol": {"Ti": 1.08}}, "largest_Hirshfeld_moment_of_an_atom_muB": {"PBEsol": 0.66, "r²SCAN+rVV10": 1.59, "RPBE": 1.11}}, "free_atom": {"moment_muB": {"PBEsol": 4.0, "r²SCAN+rVV10": 4.0, "RPBE": 3.7}, "note": "Each is that method's lowest state, while the real atom has 2 unpaired electrons (by ASE's table)."}, "notes_on_the_results": {"doubts": ["For the clean slab, the program warned in PBEsol that it couldn't confirm the electronic state as the lowest."]}, "run_times": ["r²SCAN+rVV10 relaxation of a bulk metal in the DFT code (2 atoms): 12 s on 8 vCPUs (AMD EPYC).", "r²SCAN+rVV10 relaxation of a clean slab (64 atoms): 1,261 s on 16 vCPUs (AMD EPYC).", "PBEsol relaxation of a bulk metal in the DFT code (2 atoms): 9 s on 8 vCPUs (AMD EPYC).", "PBEsol relaxation of a clean slab, 2 runs (64 atoms): 81 to 819 s each on 16 vCPUs (AMD EPYC, Intel Xeon).", "search for sites and paths on the learned potential PET-MAD-S v1.6.0 (65 atoms): 354 s on 8 vCPUs (AMD EPYC).", "PBEsol single points that steer the search in the DFT code, 2 runs (65 atoms): 574 to 637 s each on 16 vCPUs (Intel Xeon 6975P-C).", "search for sites and paths on the learned potential PET-MAD-S v1.6.0, corrected to the DFT points so far, 2 runs (65 atoms): 221 to 269 s each on 8 vCPUs (AMD EPYC, Intel Xeon).", "PBEsol points that settle a minimum, and its search for lower states, in the DFT code (65 atoms): 1,697 s on 16 vCPUs (AMD EPYC 9755).", "PBEsol points that settle a saddle, and its search for lower states, in the DFT code, 2 runs (65 atoms): 602 to 697 s each on 16 vCPUs (AMD EPYC).", "PBEsol single point of a clean slab, with the search for lower states, in the DFT code (64 atoms): 470 s on 16 vCPUs (AMD EPYC).", "PBEsol states of a free atom in the DFT code (1 atoms): 24 s on 8 vCPUs (AMD EPYC).", "PBEsol single points for the adatom's vibrations in the DFT code, 2 runs (65 atoms): 416 to 577 s each on 16 vCPUs (AMD EPYC, AMD EPYC 9755).", "r²SCAN+rVV10 single point of a clean slab, with the search for lower states, in the DFT code (64 atoms): 1,100 s on 16 vCPUs (AMD EPYC 9755).", "r²SCAN+rVV10 states of a free atom in the DFT code (1 atoms): 146 s on 8 vCPUs (AMD EPYC).", "r²SCAN+rVV10 points that settle a minimum, and its search for lower states, in the DFT code (65 atoms): 2,914 s on 16 vCPUs (AMD EPYC 9755).", "r²SCAN+rVV10 points that settle a saddle, and its search for lower states, in the DFT code (65 atoms): 1,497 s on 16 vCPUs (Intel Xeon).", "RPBE relaxation of a bulk metal in the DFT code (2 atoms): 9 s on 8 vCPUs (AMD EPYC).", "RPBE relaxation of a clean slab, 2 runs (64 atoms): 89 to 348 s each on 16 vCPUs (AMD EPYC, Intel Xeon).", "RPBE single point of a clean slab, with the search for lower states, in the DFT code (64 atoms): 494 s on 16 vCPUs (Intel Xeon).", "RPBE states of a free atom in the DFT code (1 atoms): 65 s on 8 vCPUs (AMD EPYC).", "RPBE points that settle a minimum, and its search for lower states, in the DFT code (65 atoms): 624 s on 16 vCPUs (Intel Xeon 6975P-C).", "RPBE points that settle a saddle, and its search for lower states, in the DFT code (65 atoms): 1,161 s on 16 vCPUs (AMD EPYC 9755)."]}